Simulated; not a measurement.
{"formula": "K2Zn(SeO4)2·6H2O", "space_group": "P2_1/c", "property": "electric field gradients and quadrupole couplings", "method": {"name": "r²SCAN", "program": "dft", "known_error": "In our tests on 74 crystals, 83 quadrupole couplings of various elements lay typically 10% from the measured ones, and within 25% four times in five, though small ones can be far off."}, "notes": ["The gradients are for atoms at rest. Vzz is the tensor's principal value of largest size. A coupling is the size of eQVzz/h, for the isotope's tabulated quadrupole moment Q (Stone, IAEA, INDC(NDS)-0833, 2021). A site's number counts its element's sites in the structure's order.", "Our tests had no ²H. Where water or a CH₃, NH₃ or NH₄ group turns, a measured coupling is an average, and can be far smaller.", "The remaining notes are on the crystal's structure and ground state.", "The gap in r²SCAN is typically 20 to 30% too narrow, by our tests."], "caution": "Some of these results are doubtful; see the notes after them.", "structure": {"cell": {"a": 6.276, "b": 12.31, "c": 9.136, "beta": 103.8}, "sites": [["K", "4e", 0.3403, 0.1619, 0.639], ["Zn", "2a", 0, 0, 0], ["H", "4e", 0.0048, 0.1885, 0.8594], ["H", "4e", 0.0732, 0.5991, 0.7646], ["H", "4e", 0.0982, 0.1229, 0.2516], ["H", "4e", 0.3173, 0.0834, 0.2133], ["H", "4e", 0.3333, 0.6396, 0.5278], ["H", "4e", 0.3344, 0.5558, 0.3978], ["Se", "4e", 0.2766, 0.6334, 0.0856], ["O", "4e", 0.0329, 0.6742, 0.104], ["O", "4e", 0.0358, 0.1141, 0.8309], ["O", "4e", 0.1694, 0.111, 0.1685], ["O", "4e", 0.2544, 0.5683, 0.926], ["O", "4e", 0.2937, 0.5646, 0.4946], ["O", "4e", 0.3913, 0.5517, 0.2254], ["O", "4e", 0.4397, 0.7394, 0.0907]], "relaxed_in": "r²SCAN", "starting_structure": "a calculated one from the Materials Project"}, "values": {"sites": {"K": {"Vzz_1e21_V_per_m2": 0.65, "asymmetry": 0.85, "isotope": "39K", "quadrupole_coupling_size_MHz": 0.951, "highest_NQR_line_MHz": 0.529}, "Zn": {"Vzz_1e21_V_per_m2": -4.13, "asymmetry": 0.06, "Vzz_axis": "towards a neighbouring O", "isotope": "67Zn", "quadrupole_coupling_size_MHz": 12.2, "highest_NQR_line_MHz": 3.65}, "H1": {"Vzz_1e21_V_per_m2": 3.29, "asymmetry": 0.1, "isotope": "2H", "quadrupole_coupling_size_MHz": 0.227, "highest_NQR_line_MHz": 0.176}, "H2": {"Vzz_1e21_V_per_m2": 3.04, "asymmetry": 0.11, "isotope": "2H", "quadrupole_coupling_size_MHz": 0.21, "highest_NQR_line_MHz": 0.163}, "H3": {"Vzz_1e21_V_per_m2": 3.46, "asymmetry": 0.11, "isotope": "2H", "quadrupole_coupling_size_MHz": 0.239, "highest_NQR_line_MHz": 0.186}, "H4": {"Vzz_1e21_V_per_m2": 3.37, "asymmetry": 0.11, "isotope": "2H", "quadrupole_coupling_size_MHz": 0.233, "highest_NQR_line_MHz": 0.181}, "H5": {"Vzz_1e21_V_per_m2": 3.16, "asymmetry": 0.13, "isotope": "2H", "quadrupole_coupling_size_MHz": 0.219, "highest_NQR_line_MHz": 0.171}, "H6": {"Vzz_1e21_V_per_m2": 3.25, "asymmetry": 0.13, "isotope": "2H", "quadrupole_coupling_size_MHz": 0.225, "highest_NQR_line_MHz": 0.176}, "Se": {"Vzz_1e21_V_per_m2": -1.65, "asymmetry": 0.66}, "O1": {"Vzz_1e21_V_per_m2": 17.0, "asymmetry": 0.06, "isotope": "17O", "quadrupole_coupling_size_MHz": 10.5, "highest_NQR_line_MHz": 3.15}, "O2": {"Vzz_1e21_V_per_m2": -11.7, "asymmetry": 0.84, "isotope": "17O", "quadrupole_coupling_size_MHz": 7.25, "highest_NQR_line_MHz": 1.97}, "O3": {"Vzz_1e21_V_per_m2": -12.5, "asymmetry": 0.83, "isotope": "17O", "quadrupole_coupling_size_MHz": 7.76, "highest_NQR_line_MHz": 2.11}, "O4": {"Vzz_1e21_V_per_m2": 17.2, "asymmetry": 0.06, "isotope": "17O", "quadrupole_coupling_size_MHz": 10.7, "highest_NQR_line_MHz": 3.2}, "O5": {"Vzz_1e21_V_per_m2": -13.1, "asymmetry": 0.64, "isotope": "17O", "quadrupole_coupling_size_MHz": 8.1, "highest_NQR_line_MHz": 2.27}, "O6": {"Vzz_1e21_V_per_m2": 17.0, "asymmetry": 0.06, "isotope": "17O", "quadrupole_coupling_size_MHz": 10.5, "highest_NQR_line_MHz": 3.16}, "O7": {"Vzz_1e21_V_per_m2": 16.8, "asymmetry": 0.07, "isotope": "17O", "quadrupole_coupling_size_MHz": 10.4, "highest_NQR_line_MHz": 3.11}}}, "ground_state": {"method": "r²SCAN", "program": "dft", "energy_above_hull_meV_per_atom": 0, "magnetic_order": "none"}, "notes_on_the_results": {"notes": ["Among the atoms of Zn, Vzz lies along 2 different directions.", "Where the asymmetry is near 1, Vzz's sign and axis say little."]}, "run_times": {"this_property": ["r²SCAN single point with electric field gradients (62 atoms, 63 k-points): 40 s on 16 vCPUs (Intel Xeon)."]}}